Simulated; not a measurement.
{"formula": "CsInPuSe3", "space_group": "P2_1/m", "property": "electric field gradients and quadrupole couplings", "method": {"name": "r²SCAN+rVV10", "program": "dft", "known_error": "In our tests on 74 crystals, none a known magnet or with a U, 83 quadrupole couplings lay typically 10% from the measured ones, but small ones can be far off, and in four salts with nearly degenerate d orbitals Fe's Mössbauer splittings were mostly 1.6 to 3 times too large."}, "notes": ["The gradients are for atoms at rest. Vzz is the tensor's principal value of largest size. A coupling is the size of eQVzz/h, for the isotope's tabulated quadrupole moment Q (Stone, IAEA, INDC(NDS)-0833, 2021). A site's number counts its element's sites in the structure's order.", "Spin–orbit coupling is left out, which can move the gradients at and beside In and Pu. In our tests it moved some heavy elements' by next to nothing, and Bi's in Bi₂Se₃ by over half.", "The gradients are those of the magnetic state, whose order, uneven filling of the orbitals or slight distortion can give a site a gradient or an asymmetry that the structure's symmetry forbids. Where it makes a site's atoms differ, the largest is given. An NQR line leaves out the hyperfine field of that order, which would split it.", "The remaining notes are on the crystal's structure and ground state.", "A partly filled 5f shell has several states in r²SCAN, and a calculation can end in one that is up to 0.1 eV per atom above the lowest, with another gap and another ranking of the magnetic orders.", "r²SCAN puts the filled 5f levels of plutonium too high and the empty ones too low, which can close a gap, and then makes its magnetic order unreliable.", "r²SCAN+rVV10 can give a metal moments that are too large, or that the real one lacks, and can choose the wrong order."], "caution": "Some of these results are doubtful; see the notes after them.", "structure": {"cell": {"a": 9.164, "b": 4.081, "c": 11.488, "beta": 107.7}, "sites": [["Cs", "2e", 0.2416, 0.25, 0.2845], ["In", "2e", 0.1214, 0.25, 0.5723], ["Pu", "2e", 0.6511, 0.25, 0.1519], ["Se", "2e", 0.1116, 0.25, 0.8015], ["Se", "2e", 0.5808, 0.25, 0.8917], ["Se", "2e", 0.6701, 0.25, 0.41]], "relaxed_in": "r²SCAN+rVV10", "starting_structure": "a calculated one from the Alexandria database"}, "values": {"sites": {"Cs": {"Vzz_1e21_V_per_m2": 6.49, "asymmetry": 0.9, "isotope": "133Cs", "quadrupole_coupling_size_MHz": 0.539, "highest_NQR_line_MHz": 0.105}, "In": {"Vzz_1e21_V_per_m2": -6.86, "asymmetry": 0.13, "Vzz_axis": "at 51° to its shortest bond (to Se)", "isotope": "115In", "quadrupole_coupling_size_MHz": 128, "highest_NQR_line_MHz": 21.3}, "Pu": {"Vzz_1e21_V_per_m2": null}, "Se1": {"Vzz_1e21_V_per_m2": 16.6, "asymmetry": 0.04}, "Se2": {"Vzz_1e21_V_per_m2": 0.55, "asymmetry": 0.04}, "Se3": {"Vzz_1e21_V_per_m2": -13.7, "asymmetry": 0.97}}}, "ground_state": {"method": "r²SCAN+rVV10", "program": "dft", "energy_above_hull_meV_per_atom": 77, "magnetic_order": "ferromagnetic", "kind_of_order_is_decided_in_this_method": false}, "notes_on_the_results": {"notes": ["In 10²¹ V/m², Vzz comes out as −10.8 (asymmetry 0.40) at Pu. That isn't given as a value, since the f shell may be partly filled, and this calculation can't be relied on for which of its orbitals are filled.", "By Löwdin's projections, In's p orbital along the axis of Vzz holds 0.63 electrons, and the two across it 0.51 each on average. These counts move charge from anions to cations, so they compare only between sites with like neighbours, and to about 0.03 electron. In our tests an imbalance of under 0.2 electron followed the gradient poorly.", "At Cs, Se1, Se2 and Se3, a coarser mesh of k-points may change the gradient by up to a quarter, or by 0.04 × 10²¹ V/m² where it is small.", "Where the asymmetry is near 1, Vzz's sign and axis say little.", "The remaining notes are on the crystal's structure and ground state.", "The ground state's moments on plutonium are the spins alone, without the orbital moments that spin–orbit coupling brings. The real moments on plutonium, and their order, may be quite different, or they may vanish.", "The magnetic order is undecided, since the lowest states are too close to rank with confidence."]}, "run_times": {"this_property": ["r²SCAN+rVV10 single point with electric field gradients, 2 runs (12 atoms, spin-polarised): 2.4 min (216 k-points) and 6.4 min (480 k-points) on 16 vCPUs (Intel Xeon).", "r²SCAN+rVV10 single point (12 atoms, 240 k-points, spin-polarised): 3.4 min on 16 vCPUs (Intel Xeon).", "Together these used 3.2 vCPU-hours."]}}